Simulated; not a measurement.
{"formula": "Sc5Cu3", "space_group": "P4/mmm", "property": "orbital make-up of the electronic states", "method": {"name": "r²SCAN, with Löwdin's projections of the states", "program": "our DFT code", "known_error": "In our tests on 61 crystals, our DFT code and VASP agreed within 0.05 eV on a centre and 1 point on a share nine times in ten, but another choice of orbitals often changes a share by 10 to 60% of itself, and typically moves a centre by 0.1 eV, or by 0.3 for an early metal's d and 0.7 for a metal's p."}, "notes": ["Our DFT code projects the states on free atoms' orbitals, made orthogonal by Löwdin's method, and our own script averages over energy, so counts and shares are approximate.", "A shell's centre is the mean energy of the middle 80% of its filled states, over all its element's atoms, and its marks are the means around their 10% and 90% points. Its count includes its share of the bonds, so a formally empty shell has one too.", "Energies are from the Fermi level, and states are counted down to −12 eV, or −17 for Sc 3d. A shell may have gaps between its marks, so its centre is a mean and needn't be a level. Weight in a distant band can pull a mark far out, and the centre too.", "Densities of states are of both spins, and are converged to about 5%, except beside narrow peaks and in dips. Those at the Fermi level are averaged over about 0.1 eV, so beside a steep edge they take in its tail.", "The rest of the states lies in shells that aren't named, such as most elements' outer s, or in no orbital, as between the atoms. Most metals' empty p shells aren't projected on, so their neighbours' counts and shares take in part of that weight.", "The d shell of Sc is wide enough to take in part of the neighbours' states, so its weight in the filled states and at the Fermi level can be too high.", "The remaining notes are on the crystal's structure and ground state.", "r²SCAN can give a metal moments that are too large, or that the real one lacks, and can choose the wrong order."], "caution": "The crystal's structure or ground state is in some doubt; see the notes after the results.", "structure": {"cell": {"a": 3.231, "c": 14.661}, "sites": [["Sc", "1a", 0, 0, 0], ["Sc", "2g", 0, 0, 0.22], ["Sc", "2h", 0.5, 0.5, 0.3904], ["Cu", "1b", 0, 0, 0.5], ["Cu", "2h", 0.5, 0.5, 0.1111]], "relaxed_in": "r²SCAN", "starting_structure": "a calculated one from the Alexandria database"}, "values": {"filled_shells": {"Sc 3d": {"electrons_per_atom": 1.9, "centre_eV": -1.49, "lower_mark_eV": -3.8, "upper_mark_eV": -0.2}, "Cu 3d": {"electrons_per_atom": 9.7, "centre_eV": -3.39, "lower_mark_eV": -3.8, "upper_mark_eV": -2.8}}, "states_at_the_fermi_level_per_eV_per_atom": 0.78, "mean_states_per_eV_per_atom_in_ranges_from_the_fermi_level": {"−1.5 to 0 eV": 0.73, "−0.3 to 0 eV": 0.89, "0 to 0.3 eV": 0.84, "0 to 1.5 eV": 1.11}, "shares_at_the_fermi_level_percent": {"Sc 3d": 75, "Cu 3d": 6, "the rest": 19}, "states_at_the_fermi_level_per_eV_per_atom_of_its_element": {"Sc 3d": 0.94, "Cu 3d": 0.12}}, "ground_state": {"method": "r²SCAN", "program": "our DFT code", "energy_above_hull_meV_per_atom": 48, "magnetic_order": "antiferromagnetic", "kind_of_order_is_decided_in_this_method": false}, "notes_on_the_results": {"notes": ["Within 1.5 eV of the Fermi level the density of states, per eV and atom and averaged over about 0.1 eV, is highest (1.44) at +0.50 eV. Within 1.5 eV of the Fermi level it is lowest (0.48) at the lower end of that range.", "The remaining notes are on the crystal's structure and ground state.", "The magnetic order is undecided, since the lowest states are too close to rank with confidence."]}, "run_times": {"this_property": ["Our DFT code, r²SCAN single point with density of states (16 atoms, 198 k-points, 1,000-point k-mesh for the density of states, spin-polarised): 2.0 min on 16 vCPUs (AMD EPYC)."]}}